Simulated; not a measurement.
{"formula": "K4MnO4", "space_group": "P-1", "property": "magnetic ground state among collinear orders", "method": {"name": "r²SCAN+U (U = 1.7 eV on Mn)", "program": "dft", "known_error": "On oxides and halides with a U in our tests, it told rightly whether a magnet has a net moment or is an antiferromagnet in 158 of 184, missed measured ordered moments by 0.3 μB on average, and gave an order to 10 of 11 that really have none. Its competing phases and elements may have used any of our builds. Put on one zero, their energies agreed within 0.13 meV per atom in nine of ten, but about one magnetic run in fifty ended in another state."}, "notes": ["The moments are spins alone, and a site's is that within a sphere whose radius is about 0.4 of its atom's shortest bond.", "In our tests on oxides, the gap in r²SCAN with a U missed measured ones by 0.5 eV on average, and was about as often too wide as too narrow."], "caution": "Some of these results are doubtful; see the notes after them.", "structure": {"cell": {"a": 6.235, "b": 6.423, "c": 9.388, "alpha": 78.28, "beta": 71.43, "gamma": 67.14}, "sites": [["K", "2i", 0.0091, 0.2797, 0.4386], ["K", "2i", 0.0839, 0.7552, 0.156], ["K", "2i", 0.2675, 0.2466, 0.0353], ["K", "2i", 0.4666, 0.2204, 0.6241], ["Mn", "2i", 0.3435, 0.7326, 0.7515], ["O", "2i", 0.1755, 0.5432, 0.8069], ["O", "2i", 0.1999, 0.96, 0.6304], ["O", "2i", 0.3282, 0.9029, 0.8883], ["O", "2i", 0.3673, 0.4561, 0.3434]], "relaxed_in": "r²SCAN+U (U = 1.7 eV on Mn)", "starting_structure": "a calculated one from the Materials Project"}, "values": {"magnetic_order": "ferromagnetic", "kind_of_order_is_decided_in_this_method": false, "net_moment_μB_per_formula_unit": 3.0, "magnetisation_T": 0.21, "site_moments_μB": {"Mn": 2.4}, "list_of_orders": [{"order": "spins opposed in none of the Mn–Mn pairs at 5.49 Å, none at 5.51 Å, all at 5.54 Å and none at 5.85 Å", "energy_meV_per_magnetic_atom": -0.1}, {"order": "spins opposed in all of the Mn–Mn pairs at 5.49 Å, none at 5.51 Å, all at 5.54 Å and all at 5.85 Å", "energy_meV_per_magnetic_atom": 0.0}, {"order": "parallel spins", "energy_meV_per_magnetic_atom": 0}, {"order": "spins opposed in all of the Mn–Mn pairs at 5.49 Å, all at 5.51 Å, none at 5.54 Å and none at 5.85 Å", "energy_meV_per_magnetic_atom": 0.0}]}, "ground_state": {"method": "r²SCAN+U", "program": "dft", "energy_above_hull_meV_per_atom": 0}, "notes_on_the_results": {"notes": ["By their coarse meshes of k-points, the list's energies can be several meV off.", "The lowest orders that were compared lie within 1 meV per magnetic atom of each other, so in this method the crystal would order only below about 10 K, if at all, unless other pairs of spins couple more strongly.", "The magnetic order is undecided, since the lowest states are too close to rank with confidence. One of them has opposed spins and no net moment, and the values are for another.", "No state is clearly lower than this one, of those found from 17 collinear starts. The list's distances and energies, per Mn, are from rougher runs with fewer k-points, on the structure relaxed from parallel spins. With the full k-points, and relaxed only where that promised a gain, the best other state lies 0.1 meV per Mn lower. That is so slight that parallel spins are shown by convention. The gap depends on the order: in r²SCAN+U and on the same k-points, another state, with opposed spins and no net moment, has a gap that is 0.14 eV wider. The list leaves out further states, from +0.2 up.", "The electrons with a U may settle in several states, and this is the lowest that a search found in this cell."]}}